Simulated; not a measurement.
{"formula": "NdB3O6", "space_group": "C2/c", "property": "point defect", "of": {"defect": "Cl on O's site", "site": ["O", "8f", 0.2006, 0.4121, 0.5009]}, "method": {"name": "r²SCAN supercell at one k-point, searched from several starting structures in PBEsol, corrected for its size, and set against HSE06's band edges", "program": "VASP 6.6.1, with our DFT code for the band edges and the permittivity, and pydefect 0.10.1 for the correction"}, "notes": ["Aligned by the mean electrostatic potential, HSE06's valence-band top lies 0.86 eV below r²SCAN's, and its conduction-band bottom 0.28 eV above r²SCAN's, whose gap is 6.24 eV with the supercell's settings. The 4f electrons of Nd are held in the core, so any band edge, level or trapping that they would bring is left out. Unless it is said below, a deep level stays put while those edges move, so its depth changes by that edge's shift.", "The competing phases have Nd only as trivalent, so a real phase with another valence could raise the defect's least cost.", "The remaining notes are on the crystal's structure and ground state.", "A real form can lie above another if it is made at high pressure or temperature. DFT can also misrank two forms, as r²SCAN puts rutile above anatase, and hcp Co above bcc.", "Nd is calculated as trivalent, with its 4f electrons held in the core, so their moment and levels are left out. Its PAW file is pslibrary's, regenerated with an added f projector that was set by agreement with VASP.", "The gap in r²SCAN is usually too narrow, but the 4f levels that are left out, above all Pr's and Tb's, can really lie inside a wide gap, and make the real one narrower still."], "caution": "Some of these results are doubtful; see the notes after them.", "values": {"host_band_gap_eV": 7.38, "stable_charges": [1, -1], "transition_levels": [{"charges": "+1/-1", "above_valence_band_eV": 4.98, "below_conduction_band_eV": 2.4}], "formation_energy_with_fermi_level_at_valence_band_top_eV": {"+1": -1.76, "0": 3.82, "-1": 8.21}, "formation_energy_with_fermi_level_in_mid_gap_eV": 1.93, "growth_for_these_energies": {"favours_the_defect": "most", "chemical_potentials_from_elements_at_0_K_eV": {"Cl": -2.13, "O": -4.11}, "in_equilibrium_with": ["solid B₆O from the Materials Project", "solid B₂O₃ from the Materials Project", "solid NdB₂O₄Cl (structure by analogy)"]}}, "structure": {"cell": {"a": 9.8, "b": 8.102, "c": 6.37, "beta": 126.56}, "sites": [["Nd", "4e", 0, 0.1984, 0.25], ["B", "4e", 0, 0.7791, 0.25], ["B", "8f", 0.2254, 0.433, 0.0839], ["O", "8f", 0.1022, 0.3123, 0.9926], ["O", "8f", 0.1056, 0.1118, 0.712], ["O", "8f", 0.2006, 0.4121, 0.5009]], "relaxed_in": "r²SCAN", "starting_structure": "a measured one from the Crystallography Open Database"}, "ground_state": {"method": "r²SCAN", "program": "our DFT code", "energy_above_hull_meV_per_atom": 11, "magnetic_order_without_4f_moments": "none"}, "notes_on_the_results": {"notes": ["Charges from +1 to −1 were calculated, in a supercell of 80 atoms whose images lie 9.8 Å apart. There, at one mean-value k-point, away from Γ, VASP relaxed 13 defect structures with PBEsol, and then, with r²SCAN, the best at each charge that the defect held. A relaxation stops, often at its first step in the second functional, once it is predicted to gain under 4 meV more in the first or 8 meV in the second, and that gain is counted. One that runs out of steps may have up to 50 meV left. The size correction (after Kumagai and Oba) uses a static permittivity of 7.7 to 8.6 by axis. Of three sites it is on the one that is lowest at a charge of +1, by 1.50 and 1.74 eV in PBEsol. Its other charges were started only there, and on another site its levels may differ.", "The level (+1/−1) takes more than one electron at once (negative U), and there the charge 0 lies 0.60 eV higher.", "At a charge of +1, it has 2 B at 1.94 to 2.76 Å and 2 Nd at 2.65 to 2.80 Å, where O had 2 B at 1.33 to 2.81 Å and 2 Nd at 2.38 to 2.53 Å, and one B atom has moved 0.9 Å away from the defect's site. At a charge of −1, it has 2 Nd at 2.57 to 2.73 Å, 6 O at 2.62 to 3.10 Å and 1 B at 2.86 Å, where O had 2 B at 1.33 to 2.81 Å, 6 O at 2.33 to 3.10 Å and 2 Nd at 2.38 to 2.53 Å (of which 1 B is now 3.16 Å away), and one B atom has moved 2.0 Å away from the defect's site.", "Cl₂ and O₂ are taken as no richer than at 1000 K and 1 bar, and all else is at 0 K. With the Fermi level less than 1.76 eV above the valence-band top its energy is below zero, so it would form until it had pushed the Fermi level back.", "Only the nearest neighbours are listed, so longer bonds may be left out. HSE06 often makes so wide a gap too narrow, by a few tenths of an eV or, in the widest, by over 2 eV, so levels may lie further from one edge or both than is given, and one just inside the true gap may be missed. The edges' error also passes into the formation energies of charged states, and of those with a shallow or localised carrier.", "The remaining notes are on the crystal's structure and ground state.", "The crystal lies 11 meV per atom above another structure of this formula, one from the Materials Project in space group Pnma."], "on_the_method": {"known_error": "Twenty donors' levels were 0.15 eV from measured ones on average, but the seven deeper than 0.1 eV were 0.4 off and the worst 1.4; formation energies were 0.5 eV off for Schottky and Frenkel pairs, nearly all in halides, and a like calculation of neutral oxygen vacancies was 0.8 eV off."}}, "run_times": {"this_property": ["Our DFT code, r²SCAN single point (20 atoms, 48 k-points): 6 s on 4 vCPUs (AMD EPYC).", "Our DFT code, HSE06 single point with band energies (20 atoms, 3×3×3 k-mesh, bands at 5 k-points): 58 s on 16 vCPUs (AMD EPYC).", "Our DFT code, r²SCAN single point with band energies (20 atoms, 100 k-points, bands at 4 k-points): 16 s on 4 vCPUs (AMD EPYC).", "Our DFT code, r²SCAN DFPT Γ-point phonons, permittivity and Born charges with their ground state (20 atoms, 48 k-points): 4.6 min on 16 vCPUs (AMD EPYC).", "pydefect, finite-size charge corrections, 12 runs: 2 to 3 s each on 4 vCPUs, summing to 30 s.", "Its runs, timed or not, include those on the perfect crystal, and any on an element, but not those behind its hull of competing phases."]}}